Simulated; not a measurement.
{"series": "Capture at the (+2/+1) level of P_Si in 4H-SiC, alone and with a neighbouring defect", "what_changes": "the neighbour", "about": "These values are gathered from the members' own records, and the series may have further members that aren't given here. A pair of members is compared in the methods that have both. The methods disagree on it if two put it in opposite orders, each by more than any stated margin, and it's otherwise too close to tell if one is within that margin. Signs are counted likewise. A percentage is null where the mean size is within the margin. Agreement between methods doesn't show that they're right.", "quantities": [{"quantity": "the level above the valence band, in eV", "methods_and_checks": ["DFT, in supercells of 120 to 224 sites, with the screened hybrid HSE06, r²SCAN with 1/ε∞ of exact exchange (DD-r²SCAN), the middle-range hybrid HISS and plain r²SCAN. Each has its own band edges and its own curves, along the line between the two charges' minima. A small v is a vacancy. HSE06's levels passed their lab check, missing 55 measured ones, mostly in Si, Ge and GaN, by 0.13 eV on average (10% of the gap), while HISS's and r²SCAN's failed it. HSE06's differences within a host missed by 0.14 eV, nearly their own mean size, its only three in oxides were about 0.4 eV too shallow, and no gate oxide or silicon nitride was checked."], "members": [{"member": "P_Si–v_C", "note": "It lies on the quasi-cubic site of C and the quasi-cubic site of Si. Its own record has further notes.", "DD-r²SCAN": 1.16, "HISS": 1.28, "r²SCAN": 0.65}, {"member": "P_Si–C_i", "note": "It lies on the hexagonal site of Si. Its own record has further notes.", "DD-r²SCAN": 0.77, "HISS": 0.88, "r²SCAN": 0.36}, {"member": "N_C–P_Si", "note": "It lies on the hexagonal site of C and the quasi-cubic site of Si. +1 is never the stable charge. Its own record has further notes.", "DD-r²SCAN": 2.11, "r²SCAN": 1.58}, {"member": "P_Si–N_i", "note": "It lies on the quasi-cubic site of Si. Its own record has further notes. It's outside the gap in r²SCAN.", "DD-r²SCAN": 0.24, "HISS": 0.32, "r²SCAN": -0.15}, {"member": "O_C–P_Si", "note": "It lies on the hexagonal site of C and the quasi-cubic site of Si. Its own record has further notes.", "DD-r²SCAN": 1.13, "HISS": 1.25, "r²SCAN": 0.63}, {"member": "F_C–P_Si", "note": "It lies on the hexagonal site of Si and the quasi-cubic site of C. Its own record has further notes.", "DD-r²SCAN": 2.05, "HISS": 2.28, "r²SCAN": 1.55}, {"member": "P_C–P_Si", "note": "It lies on the hexagonal site of C and the quasi-cubic site of Si. +1 is never the stable charge. Its own record has further notes.", "DD-r²SCAN": 2.59, "HISS": 2.88, "r²SCAN": 2.01}, {"member": "P_Si–S_C", "note": "It lies on the hexagonal site of C and the quasi-cubic site of Si. Its own record has further notes.", "DD-r²SCAN": 1.57, "HISS": 1.71}, {"member": "Cl_C–P_Si", "note": "It lies on the hexagonal site of C and the hexagonal site of Si. Its own record has further notes.", "DD-r²SCAN": 2.33, "HISS": 2.61, "r²SCAN": 1.76}, {"member": "P_Si–V_Si", "note": "It lies on the quasi-cubic site of Si and the quasi-cubic site of Si. Its own record has further notes.", "DD-r²SCAN": 0.68, "HISS": 0.47, "r²SCAN": 0.47}]}, {"quantity": "the mean of the two charges' relaxation energies, in eV", "methods_and_checks": ["DFT, in supercells of 120 to 224 sites, with the screened hybrid HSE06, r²SCAN with 1/ε∞ of exact exchange (DD-r²SCAN), the middle-range hybrid HISS and plain r²SCAN. Each has its own band edges and its own curves, along the line between the two charges' minima. A small v is a vacancy. These missed their lab check: 20 in HSE06, mostly in GaN, were too large by 0.17 eV on average (53% of their mean), as an offset and not a factor, though changes within a host were good to 28%."], "members": [{"member": "P_Si–v_C", "note": "It lies on the quasi-cubic site of C and the quasi-cubic site of Si. Its own record has further notes.", "DD-r²SCAN": 0.46, "HISS": 0.49, "r²SCAN": 0.43}, {"member": "P_Si–C_i", "note": "It lies on the hexagonal site of Si. Its own record has further notes.", "DD-r²SCAN": 0.48}, {"member": "N_C–P_Si", "note": "It lies on the hexagonal site of C and the quasi-cubic site of Si. +1 is never the stable charge. Its own record has further notes. HSE06's, DD-r²SCAN's, HISS's and r²SCAN's rest on an extended curve.", "DD-r²SCAN": 1.17, "HISS": 1.44, "r²SCAN": 1.08}, {"member": "P_Si–N_i", "note": "It lies on the quasi-cubic site of Si. Its own record has further notes.", "DD-r²SCAN": 0.49, "HISS": 0.56, "r²SCAN": 0.42}, {"member": "O_C–P_Si", "note": "It lies on the hexagonal site of C and the quasi-cubic site of Si. Its own record has further notes.", "DD-r²SCAN": 0.65, "HISS": 0.69, "r²SCAN": 0.6}, {"member": "F_C–P_Si", "note": "It lies on the hexagonal site of Si and the quasi-cubic site of C. Its own record has further notes.", "DD-r²SCAN": 0.43, "HISS": 0.49, "r²SCAN": 0.37}, {"member": "P_C–P_Si", "note": "It lies on the hexagonal site of C and the quasi-cubic site of Si. +1 is never the stable charge. Its own record has further notes. HSE06's, DD-r²SCAN's, HISS's and r²SCAN's rest on an extended curve.", "DD-r²SCAN": 0.66, "HISS": 0.69, "r²SCAN": 0.59}, {"member": "P_Si–S_C", "note": "It lies on the hexagonal site of C and the quasi-cubic site of Si. Its own record has further notes.", "DD-r²SCAN": 0.72, "HISS": 0.76, "r²SCAN": 0.67}, {"member": "Cl_C–P_Si", "note": "It lies on the hexagonal site of C and the hexagonal site of Si. Its own record has further notes.", "DD-r²SCAN": 0.59, "HISS": 0.61, "r²SCAN": 0.49}, {"member": "P_Si–V_Si", "note": "It lies on the quasi-cubic site of Si and the quasi-cubic site of Si. Its own record has further notes.", "DD-r²SCAN": 0.35, "HISS": 0.39, "r²SCAN": 0.31}]}, {"quantity": "the classical barrier to capturing an electron, in eV, where the level is in the gap and the curves give one under 2.5", "methods_and_checks": ["DFT, in supercells of 120 to 224 sites, with the screened hybrid HSE06, r²SCAN with 1/ε∞ of exact exchange (DD-r²SCAN), the middle-range hybrid HISS and plain r²SCAN. Each has its own band edges and its own curves, along the line between the two charges' minima. A small v is a vacancy. These missed their lab check: half of 16 in HSE06 were 0.12 to 2.3 eV where the measured activation energy is under 0.09, so a high one doesn't show that the real capture is slow."], "members": [{"member": "P_Si–v_C", "note": "It lies on the quasi-cubic site of C and the quasi-cubic site of Si. Its own record has further notes."}, {"member": "P_Si–C_i", "note": "It lies on the hexagonal site of Si. Its own record has further notes. HSE06's, DD-r²SCAN's, HISS's and r²SCAN's rest on an extended curve."}, {"member": "N_C–P_Si", "note": "It lies on the hexagonal site of C and the quasi-cubic site of Si. +1 is never the stable charge. Its own record has further notes. HSE06's, DD-r²SCAN's, HISS's and r²SCAN's rest on an extended curve.", "DD-r²SCAN": 0.05, "HISS": 0.0, "r²SCAN": 0.0}, {"member": "P_Si–N_i", "note": "It lies on the quasi-cubic site of Si. Its own record has further notes. HSE06's is over 2.5."}, {"member": "O_C–P_Si", "note": "It lies on the hexagonal site of C and the quasi-cubic site of Si. Its own record has further notes. HSE06's is not found, as the level stops moving."}, {"member": "F_C–P_Si", "note": "It lies on the hexagonal site of Si and the quasi-cubic site of C. Its own record has further notes. HSE06's, HISS's and r²SCAN's rest on an extended curve."}, {"member": "P_C–P_Si", "note": "It lies on the hexagonal site of C and the quasi-cubic site of Si. +1 is never the stable charge. Its own record has further notes. HSE06's, DD-r²SCAN's, HISS's and r²SCAN's rest on an extended curve.", "HISS": 0.05, "r²SCAN": 0.01}, {"member": "P_Si–S_C", "note": "It lies on the hexagonal site of C and the quasi-cubic site of Si. Its own record has further notes. HSE06's is 0.5 to 0.7, by where the extension begins."}, {"member": "Cl_C–P_Si", "note": "It lies on the hexagonal site of C and the hexagonal site of Si. Its own record has further notes. HSE06's is not found, as the level stops moving. In HSE06 the carrier moves to other atoms on the way to the conduction band, and the curves follow it."}, {"member": "P_Si–V_Si", "note": "It lies on the quasi-cubic site of Si and the quasi-cubic site of Si. Its own record has further notes. HSE06's is over 2.5."}]}, {"quantity": "the classical barrier to capturing a hole, in eV, where the level is in the gap and the curves give one under 2.5", "methods_and_checks": ["DFT, in supercells of 120 to 224 sites, with the screened hybrid HSE06, r²SCAN with 1/ε∞ of exact exchange (DD-r²SCAN), the middle-range hybrid HISS and plain r²SCAN. Each has its own band edges and its own curves, along the line between the two charges' minima. A small v is a vacancy. These missed their lab check: half of 16 in HSE06 were 0.12 to 2.3 eV where the measured activation energy is under 0.09, so a high one doesn't show that the real capture is slow."], "members": [{"member": "P_Si–v_C", "note": "It lies on the quasi-cubic site of C and the quasi-cubic site of Si. Its own record has further notes.", "r²SCAN": 0.03}, {"member": "P_Si–C_i", "note": "It lies on the hexagonal site of Si. Its own record has further notes.", "r²SCAN": 0.0}, {"member": "N_C–P_Si", "note": "It lies on the hexagonal site of C and the quasi-cubic site of Si. +1 is never the stable charge. Its own record has further notes."}, {"member": "P_Si–N_i", "note": "It lies on the quasi-cubic site of Si. Its own record has further notes.", "DD-r²SCAN": 0.03, "HISS": 0.02}, {"member": "O_C–P_Si", "note": "It lies on the hexagonal site of C and the quasi-cubic site of Si. Its own record has further notes.", "DD-r²SCAN": 0.07, "HISS": 0.08, "r²SCAN": 0.0}, {"member": "F_C–P_Si", "note": "It lies on the hexagonal site of Si and the quasi-cubic site of C. Its own record has further notes."}, {"member": "P_C–P_Si", "note": "It lies on the hexagonal site of C and the quasi-cubic site of Si. +1 is never the stable charge. Its own record has further notes."}, {"member": "P_Si–S_C", "note": "It lies on the hexagonal site of C and the quasi-cubic site of Si. Its own record has further notes.", "r²SCAN": 0.06}, {"member": "Cl_C–P_Si", "note": "It lies on the hexagonal site of C and the hexagonal site of Si. Its own record has further notes. HSE06's and DD-r²SCAN's rest on an extended curve."}, {"member": "P_Si–V_Si", "note": "It lies on the quasi-cubic site of Si and the quasi-cubic site of Si. Its own record has further notes.", "DD-r²SCAN": 0.08, "HISS": 0.01, "r²SCAN": 0.02}]}]}